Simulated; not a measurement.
{"formula": "YRuAl", "space_group": "Pbcm", "property": "Bader charges", "method": {"name": "r²SCAN, with Bader's analysis of the density", "program": "our DFT code", "known_error": "In our tests on over 100 crystals, our DFT code's and VASP's mean charges of an element differed by 0.01 e in the median, and by about 0.3 e at most, in perchlorates, where our DFT code's match a calculation with all the electrons."}, "notes": ["A Bader charge is not an oxidation state: in a salt it's usually smaller, and in an alloy it also counts how the atoms share the space.", "Our own script averages the atoms' charges, and gives any maximum of the density on a bond between two like atoms of a non-metal or metalloid to those atoms.", "Electrons between the atoms, as in an electride, count as an atom's unless the density has a maximum there."], "structure": {"cell": {"a": 5.425, "b": 7.562, "c": 5.695}, "sites": [["Y", "4d", 0.1403, 0.0992, 0.25], ["Ru", "4d", 0.3645, 0.4798, 0.25], ["Al", "4c", 0.6123, 0.25, 0]], "relaxed_in": "r²SCAN", "starting_structure": "a calculated one from the Alexandria database"}, "values": {"mean_charges_e": {"Y": 1.58, "Ru": -2.84, "Al": 1.27}, "mean_basin_volumes_Å3": {"Y": 16.3, "Ru": 31.2, "Al": 10.9}}, "ground_state": {"method": "r²SCAN", "program": "our DFT code", "energy_above_hull_meV_per_atom": 19, "magnetic_order": "none"}, "notes_on_the_results": {"notes": ["The remaining notes are on the crystal's structure and ground state.", "Another structure of this formula, one from OQMD in space group Pnma, lies 10 meV per atom below the crystal."]}, "run_times": {"this_property": ["Our DFT code, r²SCAN single point with Bader charges (12 atoms, 392 k-points): 18 s on 16 vCPUs (Intel Xeon)."]}}